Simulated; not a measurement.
{"formula": "BaMgSiS4", "space_group": "P2_1/m", "property": "elastic stiffness", "method": {"name": "r²SCAN, from the stresses under strains of about 1% with the atoms relaxed, at 0 K", "program": "dft", "known_error": "In our tests of r²SCAN on semiconductors and insulators without moments, the bulk modulus was typically 6% from the measured one (167 crystals), and the shear modulus 4%, mostly too high (57)."}, "notes": ["The constants are the independent ones, in Voigt's notation, with x along a and y in the plane of a and b.", "The first three moduli are a polycrystal's, as Hill's means of Reuss's and Voigt's bounds, and they give the sound speeds and the Debye temperature. The hydrostatic bulk modulus is a single crystal's, in the limit of zero pressure. The minimum conductivity is Cahill's estimate of what vibrations alone would carry in the same solid fully disordered, at high temperature, and isn't the crystal's.", "An elastically stable crystal can still have unstable vibrations.", "The remaining notes are on the crystal's structure and ground state.", "The gap in r²SCAN is typically 20 to 30% too narrow, by our tests."], "structure": {"cell": {"a": 6.072, "b": 6.831, "c": 8.38, "beta": 106.27}, "sites": [["Ba", "2e", 0.2471, 0.25, 0.067], ["Mg", "2e", 0.1663, 0.25, 0.5163], ["Si", "2e", 0.7777, 0.25, 0.684], ["S", "2e", 0.5357, 0.25, 0.4515], ["S", "2e", 0.6594, 0.25, 0.8971], ["S", "4f", 0.0191, 0.0123, 0.7105]], "relaxed_in": "r²SCAN", "starting_structure": "a calculated one from the Alexandria database"}, "values": {"bulk_modulus_GPa": 36.4, "shear_modulus_GPa": 20.6, "young_modulus_GPa": 51.9, "poisson_ratio": 0.26, "elastically_stable": true, "elastic_constants_GPa": {"C11": 65.8, "C12": 15.3, "C13": 33.0, "C22": 71.4, "C23": 10.7, "C33": 82.5, "C44": 19.3, "C55": 23.3, "C66": 13.8, "C15": -12.5, "C25": -3.7, "C35": 1.0, "C46": 0.5}, "density_g_per_cm3": 3.17, "hydrostatic_bulk_modulus_GPa": 35.3, "bulk_modulus_bounds_GPa": [35.3, 37.5], "shear_modulus_bounds_GPa": [19.1, 22.0], "universal_anisotropy_index": 0.81, "bulk_over_shear_modulus": 1.77, "young_moduli_along_x_y_z_GPa": [44.3, 67.6, 63.3], "linear_compressibilities_along_x_y_z_per_TPa": [10.9, 11.1, 6.24], "longitudinal_sound_speed_km_per_s": 4.49, "transverse_sound_speed_km_per_s": 2.55, "mean_sound_speed_km_per_s": 2.83, "debye_temperature_K": 293, "minimum_lattice_thermal_conductivity_W_per_m_K": 0.64}, "ground_state": {"method": "r²SCAN", "program": "dft", "energy_above_hull_meV_per_atom": 78, "magnetic_order": "none"}, "run_times": {"this_property": ["r²SCAN relaxation in a fixed cell for the elastic constants, 9 runs (14 atoms, 60 k-points): from 9 s (5 steps) to 23 s (6 steps) on 16 vCPUs (AMD EPYC), summing to 2.2 min."]}}